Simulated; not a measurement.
{"formula": "ScNb2O6", "space_group": "P2_1/c", "property": "phonon spectrum", "method": {"name": "harmonic phonons by finite displacements in r²SCAN", "program": "Our DFT code for the forces and phonopy 4.13 for the interpolation, with our own scripts for the force constants and sums", "known_error": "In our tests of r²SCAN, 11 of 136 crystals with a measured structure had an imaginary mode, and in 7 crystals whose lowest mode was at 20i to 73i cm⁻¹, VASP's lay within 9 cm⁻¹ of it."}, "notes": ["The force constants are from frozen waves at 8 distinct wavevectors, on a superlattice that is at least 9 Å across.", "The electrons are smeared by 0.15 eV, which weakens any anomaly that comes from the Fermi surface.", "The zone's boundary is listed only where a wave doubles the cell.", "The k-points can move a metal's low modes far: in our tests a denser mesh raised one by half in one metal, and made a large imaginary one real in another.", "The spectrum is that of this magnetic state, and weak moments that the real metal lacks could hide an instability.", "The dispersion's lines are in the reciprocal axes of the conventional cell, and run from Γ up to the wave that doubles the primitive cell. A point with * is interpolated, which is least sure for the lowest branches, and can make a real mode imaginary. On a superlattice under 10 Å across, a low mode with * can be off by half or more, as one was in our test of HfVGe.", "A negative frequency is an imaginary one.", "Wavevectors q are in the reciprocal axes of the conventional cell.", "The remaining notes are on the crystal's structure and ground state.", "Without a U, r²SCAN can turn an insulating oxide or halide with moments into a metal.", "r²SCAN can give a metal moments that are too large, or that the real one lacks, and can choose the wrong order."], "caution": "Some of these results are doubtful; see the notes after them.", "structure": {"cell": {"a": 7.879, "b": 4.77, "c": 5.701, "beta": 94.07}, "sites": [["Sc", "2a", 0, 0, 0], ["Nb", "4e", 0.3274, 0.0049, 0.3434], ["O", "4e", 0.1099, 0.1883, 0.3058], ["O", "4e", 0.244, 0.7057, 0.5552], ["O", "4e", 0.4377, 0.1971, 0.6391]], "relaxed_in": "r²SCAN", "starting_structure": "a calculated one from the Open Quantum Materials Database"}, "values": {"has_imaginary_modes": true, "most_imaginary_frequency_cm-1": -164, "most_imaginary_at": "q = (1/2, 0, 0)", "highest_frequency_cm-1": 732, "optical_frequencies_at_gamma_cm-1": [97, 99, 131, 133, 136, 136, 151, 189, 190, 199, 216, 221, 230, 238, 249, 256, 263, 271, 278, 280, 288, 306, 318, 321, 330, 354, 354, 374, 378, 381, 386, 392, 398, 403, 412, 441, 450, 452, 458, 467, 472, 483, 515, 553, 560, 565, 568, 593, 636, 670, 727], "frequencies_at_zone_boundary_cm-1": {"q = (1/2, 0, 0)": [-164, -122, 72, 79, 86, 97, 117, 125, 156, 162, 164, 171, 190, 192, 209, 226, 231, 241, 245, 270, 275, 275, 276, 287, 289, 296, 304, 342, 343, 362, 364, 374, 385, 388, 397, 400, 403, 422, 434, 451, 451, 459, 461, 476, 479, 502, 538, 567, 567, 577, 583, 619, 678, 732], "q = (0, 1/2, 1/2)": [-97, -97, 90, 90, 107, 107, 122, 122, 180, 180, 185, 185, 216, 216, 216, 216, 237, 237, 251, 251, 273, 273, 288, 288, 309, 309, 319, 319, 342, 342, 367, 367, 373, 373, 405, 405, 424, 424, 425, 425, 463, 463, 482, 482, 500, 500, 563, 563, 587, 587, 593, 593, 675, 675], "q = (1/2, 1/2, 0)": [49, 49, 91, 91, 129, 129, 138, 138, 177, 177, 202, 202, 208, 208, 220, 220, 238, 238, 244, 244, 266, 266, 280, 280, 288, 288, 324, 324, 346, 346, 370, 370, 376, 376, 395, 395, 402, 402, 426, 426, 471, 471, 476, 476, 495, 495, 536, 536, 583, 583, 616, 616, 687, 687], "q = (0, 0, 1/2)": [57, 57, 114, 114, 127, 127, 137, 137, 175, 175, 188, 188, 205, 205, 227, 227, 248, 248, 255, 255, 263, 263, 275, 275, 292, 292, 316, 316, 348, 348, 368, 368, 374, 374, 389, 389, 409, 409, 421, 421, 450, 450, 481, 481, 492, 492, 518, 518, 575, 575, 612, 612, 698, 698], "q = (1/2, 1/2, 1/2)": [77, 77, 99, 99, 110, 110, 140, 140, 167, 167, 195, 195, 230, 230, 238, 238, 243, 243, 247, 247, 275, 275, 287, 287, 309, 309, 317, 317, 344, 344, 374, 374, 376, 376, 399, 399, 412, 412, 448, 448, 455, 455, 483, 483, 503, 503, 563, 563, 572, 572, 612, 612, 673, 673], "q = (0, 1/2, 0)": [90, 90, 99, 99, 113, 113, 130, 130, 175, 175, 187, 187, 194, 194, 232, 232, 252, 252, 257, 257, 268, 268, 289, 289, 305, 305, 321, 321, 339, 339, 349, 349, 381, 381, 401, 401, 420, 420, 427, 427, 460, 460, 475, 475, 495, 495, 547, 547, 561, 561, 621, 621, 690, 690], "q = (1/2, 0, 1/2)": [90, 90, 107, 107, 124, 124, 152, 152, 174, 174, 199, 199, 207, 207, 231, 231, 240, 240, 247, 247, 256, 256, 296, 296, 303, 303, 320, 320, 338, 338, 352, 352, 374, 374, 398, 398, 416, 416, 445, 445, 449, 449, 460, 460, 495, 495, 531, 531, 560, 560, 598, 598, 705, 705]}, "dispersion_cm-1": {"(ζ, 0, 0)": {"ζ = 0": [0, 0, 0, 97, 99, 131, 133, 136, 136, 151, 189, 190, 199, 216, 221, 230, 238, 249, 256, 263, 271, 278, 280, 288, 306, 318, 321, 330, 354, 354, 374, 378, 381, 386, 392, 398, 403, 412, 441, 450, 452, 458, 467, 472, 483, 515, 553, 560, 565, 568, 593, 636, 670, 727], "ζ = 1/4*": [-49, 8, 50, 54, 95, 96, 121, 131, 138, 147, 179, 182, 186, 199, 212, 233, 235, 247, 252, 268, 269, 275, 277, 289, 299, 300, 312, 344, 351, 363, 367, 375, 376, 387, 397, 399, 402, 416, 428, 449, 452, 465, 468, 474, 476, 511, 545, 555, 573, 574, 588, 627, 674, 731], "ζ = 1/2": [-164, -122, 72, 79, 86, 97, 117, 125, 156, 162, 164, 171, 190, 192, 209, 226, 231, 241, 245, 270, 275, 275, 276, 287, 289, 296, 304, 342, 343, 362, 364, 374, 385, 388, 397, 400, 403, 422, 434, 451, 451, 459, 461, 476, 479, 502, 538, 567, 567, 577, 583, 619, 678, 732]}, "(0, ζ, 0)": {"ζ = 0": [0, 0, 0, 97, 99, 131, 133, 136, 136, 151, 189, 190, 199, 216, 221, 230, 238, 249, 256, 263, 271, 278, 280, 288, 306, 318, 321, 330, 354, 354, 374, 378, 381, 386, 392, 398, 403, 412, 441, 450, 452, 458, 467, 472, 483, 515, 553, 560, 565, 568, 593, 636, 670, 727], "ζ = 1/4*": [66, 88, 88, 105, 111, 112, 125, 139, 150, 154, 164, 191, 198, 202, 210, 231, 248, 248, 254, 272, 279, 283, 291, 296, 302, 306, 308, 322, 345, 358, 362, 368, 379, 379, 391, 401, 402, 415, 436, 439, 457, 469, 476, 477, 486, 499, 537, 546, 571, 584, 612, 617, 673, 715], "ζ = 1/2": [90, 90, 99, 99, 113, 113, 130, 130, 175, 175, 187, 187, 194, 194, 232, 232, 252, 252, 257, 257, 268, 268, 289, 289, 305, 305, 321, 321, 339, 339, 349, 349, 381, 381, 401, 401, 420, 420, 427, 427, 460, 460, 475, 475, 495, 495, 547, 547, 561, 561, 621, 621, 690, 690]}, "(0, 0, ζ)": {"ζ = 0": [0, 0, 0, 97, 99, 131, 133, 136, 136, 151, 189, 190, 199, 216, 221, 230, 238, 249, 256, 263, 271, 278, 280, 288, 306, 318, 321, 330, 354, 354, 374, 378, 381, 386, 392, 398, 403, 412, 441, 450, 452, 458, 467, 472, 483, 515, 553, 560, 565, 568, 593, 636, 670, 727], "ζ = 1/4*": [56, 73, 84, 85, 110, 114, 148, 153, 154, 169, 173, 186, 199, 207, 227, 231, 237, 238, 257, 261, 263, 269, 289, 294, 298, 305, 309, 317, 346, 359, 368, 374, 378, 379, 396, 403, 405, 409, 423, 430, 449, 470, 473, 476, 486, 499, 538, 538, 565, 581, 593, 630, 679, 717], "ζ = 1/2": [57, 57, 114, 114, 127, 127, 137, 137, 175, 175, 188, 188, 205, 205, 227, 227, 248, 248, 255, 255, 263, 263, 275, 275, 292, 292, 316, 316, 348, 348, 368, 368, 374, 374, 389, 389, 409, 409, 421, 421, 450, 450, 481, 481, 492, 492, 518, 518, 575, 575, 612, 612, 698, 698]}}, "density_of_states": {"bin_width_cm-1": 40, "percent_of_modes": [0, 2, 6, 6, 8, 8, 10, 8, 7, 9, 8, 7, 4, 4, 5, 2, 1, 2, 0], "percent_imaginary": 1.2}, "mean_frequency_cm-1": null, "zero_point_energy_meV_per_atom": null, "vibrational_entropy_J_per_K_mol_atoms": null, "isochoric_heat_capacity_J_per_K_mol_atoms": null}, "ground_state": {"method": "r²SCAN", "program": "our DFT code", "energy_above_hull_meV_per_atom": 46, "magnetic_order": "ferromagnetic", "kind_of_order_is_decided_in_this_method": false}, "notes_on_the_results": {"notes": ["The imaginary modes weren't calculated again with more k-points, although too few can make one where the bands are steep.", "There are imaginary modes at 2 of the 8 wavevectors that were calculated. The lowest calculated mode is 164i cm⁻¹ at q = (1/2, 0, 0). It has 40% of its kinetic energy on O, 33% on Nb and 27% on Sc. O moves furthest. So in r²SCAN the crystal would distort at 0 K, but that functional can invent such a mode in a magnetic metal. In our test it gave a stable ferromagnet (hcp Co) a mode of about 250i cm⁻¹ in two codes, where PBEsol has a real one at 266 cm⁻¹.", "The sums over the modes don't count as values, since they need every mode to be real. With every imaginary mode, which is 1.2% of all, taken as a real one of the same size, the sums over the zone give a mean frequency of 335 cm⁻¹, a zero-point energy of 62.3 meV per atom, and at 298 K an entropy of 19.7 and a heat capacity of 19.7 J/(K·mol of atoms). The lowest gap in the spectrum runs from 636 to 670 cm⁻¹.", "It's calculated as a metal, without LO–TO splitting, so if the real crystal has a gap, the top of each band of modes may be too low.", "The forces are those of its calculated ferromagnetic order at 0 K.", "The remaining notes are on the crystal's structure and ground state.", "The magnetic order is undecided, since the lowest states are too close to rank with confidence."]}, "run_times": {"this_property": ["Our DFT code, r²SCAN single point, 132 runs (spin-polarised): from 30 s (18 atoms, 192 k-points) to 3.1 min (36 atoms, 96 k-points) on 16 vCPUs, summing to 3.4 h.", "phonopy, phonon spectrum and thermal properties from given force constants (18 atoms): 2 s on 4 vCPUs (AMD EPYC).", "phonopy, phonon density of states from given force constants (18 atoms): 2 s on 4 vCPUs (AMD EPYC).", "phonopy, phonon dispersion from given force constants (18 atoms): 2 s on 4 vCPUs (AMD EPYC).", "Together these used 54 vCPU-hours."]}}